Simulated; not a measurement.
{"formula": "SnNb2O6", "space_group": "C2/c", "property": "the gap in a hybrid whose share of exact exchange follows the crystal's screening", "method": {"name": "a dielectric-dependent hybrid, starting from the crystal as relaxed in r²SCAN", "program": "dft", "run_in": "DD-r²SCANH with spin–orbit coupling", "in_general": "DD-r²SCANH is r²SCAN with a share 1/ε∞ of exact exchange at every range. Elements beyond Ni bring spin–orbit coupling, except beside some lanthanides. Zero-point motion, narrowing wide gaps by up to 1 eV, is omitted. Allowing for both, over 39 solids (Riemelmoser et al., 2026, Nat. Commun. 17, 8323) its mean error was 0.1 eV for gaps under 4.5 eV and 0.4 above. HSE06 rivals it only below 2 eV. The DFT code gives the permittivity and the levels, and our own scripts find the band edges among them.", "caveats": ["This hybrid has no fitted number, but its authors chose r²SCAN as its base by agreement with measured band gaps, and this crystal may have been among those compared."]}, "notes": ["The DFT code calculated the crystal as relaxed in r²SCAN, with no atom moved, in the dielectric-dependent hybrid DD-r²SCANH, which here is r²SCAN with 16.1% exact exchange at every range."], "structure": {"cell": {"a": 17.168, "b": 4.892, "c": 5.586, "beta": 91.4}, "sites": [["Sn", "4e", 0, 0.2273, 0.25], ["Nb", "8f", 0.1699, 0.2407, 0.6749], ["O", "8f", 0.0729, 0.0804, 0.5931], ["O", "8f", 0.1435, 0.4605, 0.9267], ["O", "8f", 0.2192, 0.0607, 0.3508]], "relaxed_in": "r²SCAN", "starting_structure": "a measured one from the Crystallography Open Database"}, "values": {"band_gap_by_DD-r²SCANH_in_eV": 2.83, "excess_of_the_least_direct_gap_over_the_band_gap_by_DD-r²SCANH_in_eV": 0.13, "electronic_permittivity_by_r²SCAN": 6.22}, "notes_on_the_results": {"notes": ["That share is the inverse of the electronic permittivity, which by perturbation theory in r²SCAN is 6.22, the mean of the principal values 5.58, 6.04 and 7.03.", "Band gap in DD-r²SCANH, with spin–orbit coupling: 2.83 eV, indirect, from the zone-boundary point k = (1, 0, 0) to a point near k = (0.97, 0.28, 0.17). The least direct gap is 2.96 eV, at a point near k = (0.99, 0.21, 0.05). Without the coupling the band gap is 2.84 eV. Here k is in the reciprocal axes of the conventional cell."]}, "run_times": {"this_calculation": ["r²SCAN DFPT permittivity and Born charges with their ground state (18 atoms, 72 k-points, further k-points of its own for the field's response): 16 s on 16 vCPUs (AMD EPYC).", "r²SCAN-based global hybrid single point with band energies (18 atoms, 36 k-points, bands at 6 k-points): 70 s on 16 vCPUs (AMD EPYC).", "r²SCAN+SOC single point with band energies (18 atoms, 32 k-points, with a search for the band edges over many further k-points): 13 s on 16 vCPUs (AMD EPYC).", "r²SCAN-based global hybrid+SOC single point with band energies (18 atoms, 36 k-points, bands at 3 k-points): 8.6 min on 32 vCPUs (AMD EPYC).", "Together these used 5.0 vCPU-hours."]}}